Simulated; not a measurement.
{"formula": "Na4NiU3N8", "space_group": "C2/m", "property": "band gap", "method": {"name": "HSE06, without phonons or spin–orbit coupling, but for the values that name the coupling", "program": "dft", "known_error": "In our three tests on gaps that end in an empty f level, HSE06 without spin–orbit coupling lay 0 to 1.1 eV above the measured optical gap."}, "notes": ["Whether the gap is direct is left open, since the calculated cell is nearly 2 copies of a smaller one, whose bands it folds together.", "The change that spin–orbit coupling makes to the gap is from HSE06 made self-consistent with it.", "The remaining notes are on the crystal's structure and ground state.", "One of its competing phases is an azide, and r²SCAN makes azides too stable beside N₂. So an azide can seem stable though the real one would release energy by giving off N₂.", "In our tests against measurement, r²SCAN bound U₂N₃ too strongly, by 0.12 to 0.15 eV per atom, though it had UN's formation energy right."], "structure": {"cell": {"a": 12.412, "b": 6.444, "c": 6.617, "beta": 122}, "sites": [["Na", "2a", 0, 0, 0], ["Na", "2b", 0, 0.5, 0], ["Na", "4e", 0.25, 0.25, 0], ["Ni", "2c", 0, 0, 0.5], ["U", "2d", 0, 0.5, 0.5], ["U", "4f", 0.25, 0.25, 0.5], ["N", "4i", 0.2738, 0, 0.3061], ["N", "4i", 0.2798, 0, 0.7241], ["N", "8j", 0.0331, 0.2417, 0.3379]], "relaxed_in": "r²SCAN", "starting_structure": "a calculated one from the Alexandria database"}, "values": {"band_gap_eV": 2.23, "gap_type": null, "least_direct_gap_eV": null, "band_gap_with_spin_orbit_eV": 2.06}, "ground_state": {"method": "r²SCAN", "program": "dft", "energy_above_hull_meV_per_atom": 81, "band_gap_eV": 0.59, "band_gap_with_spin_orbit_eV": 0.5, "magnetic_order": "none"}, "notes_on_the_results": {"notes": ["The coupling changes the ground state's gap by at most a third, and on average narrows its direct gaps by under a third of the least one, so the bands are taken not to be inverted by it."]}, "run_times": {"this_property": ["HSE06 single point with band energies, 3 runs (16 atoms): from 56 s (32 k-points, bands at 5 k-points) to 6.1 min (75 k-points, bands at 7 k-points) on 16 vCPUs, summing to 8.3 min.", "HSE06+SOC single point with band energies (16 atoms, 48 k-points, bands at 2 k-points): 6.9 min on 32 vCPUs (Intel Xeon).", "Together these used 5.9 vCPU-hours."]}}